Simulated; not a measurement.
{"formula": "TlAuSnS3", "space_group": "P2_1/m", "property": "Bader charges", "method": {"name": "r²SCAN+rVV10, with Bader's analysis of the density", "program": "our DFT code", "known_error": "In our tests on over 100 crystals, our DFT code's and VASP's mean charges of an element differed by 0.01 e in the median, and by about 0.3 e at most, in perchlorates, where our DFT code's match a calculation with all the electrons."}, "notes": ["Sites are numbered by element in the order of the structure's list, and are given only where an element's atoms differ by 0.05 e or more.", "A Bader charge is not an oxidation state: in a salt it's usually smaller, and in an alloy it also counts how the atoms share the space.", "Our own script averages the atoms' charges, and gives any maximum of the density on a bond between two like atoms of a non-metal or metalloid to those atoms.", "The values leave out spin–orbit coupling.", "The remaining notes are on the crystal's structure and ground state.", "Without spin–orbit coupling, a narrow gap in r²SCAN+rVV10 of a compound of Sb, Te, Hg or Tl can be too wide as well as too narrow."], "values": {"mean_charges_e": {"Tl": 0.65, "Au": 0.08, "Sn": 1.67, "S": -0.8}, "charges_of_unlike_sites_e": {"S1": -0.72, "S2": -0.76, "S3": -0.92}, "mean_basin_volumes_Å3": {"Tl": 29.7, "Au": 23.5, "Sn": 14.9, "S": 26.9}}, "structure": {"cell": {"a": 8.799, "b": 3.796, "c": 9.777, "beta": 111.12}, "sites": [["Tl", "2e", 0.2048, 0.25, 0.1793], ["Au", "2e", 0.5549, 0.25, 0.9021], ["Sn", "2e", 0.8442, 0.25, 0.3383], ["S", "2e", 0.3558, 0.25, 0.67], ["S", "2e", 0.8173, 0.25, 0.0769], ["S", "2e", 0.9328, 0.25, 0.6181]], "relaxed_in": "r²SCAN+rVV10", "starting_structure": "a calculated one from the Open Quantum Materials Database"}, "ground_state": {"method": "r²SCAN+rVV10", "program": "our DFT code", "energy_above_hull_meV_per_atom": 55, "magnetic_order": "none"}, "notes_on_the_results": {"notes": ["The basins leave out 2% of the cell, where the density is under 0.001 electrons per bohr³."]}, "run_times": {"this_property": ["Our DFT code, r²SCAN+rVV10 single point with Bader charges (12 atoms, 120 k-points): 6 s on 16 vCPUs (AMD EPYC)."]}}